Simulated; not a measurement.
{"formula": "CaAu8Sn3", "space_group": "R3m", "property": "plasma frequency and Fermi velocity", "method": {"name": "r²SCAN", "program": "The DFT code and BoltzTraP2 26.3.1", "known_error": "In our tests on 28 metals, its plasma frequencies missed the measured ones by 13% in the median and were mostly too high, most of all in the magnets Fe and FeSn, at 1.7 and 2.6 times the measured."}, "notes": ["BoltzTraP2 interpolated the bands from 1794 irreducible k-points. The sums over the Fermi surface are at 300 K, without spin–orbit coupling. The plasma frequency is Drude's, unscreened. All electrons are taken to have one mean free path λ, which isn't calculated. Correlations that make electrons heavier are left out."], "structure": {"cell": {"a": 5.589, "c": 27.656}, "sites": [["Ca", "3a", 0, 0, 0], ["Au", "3a", 0, 0, 0.1891], ["Au", "3a", 0, 0, 0.6882], ["Au", "9b", 0.166, 0.834, 0.2731], ["Au", "9b", 0.1674, 0.8326, 0.7709], ["Sn", "3a", 0, 0, 0.3867], ["Sn", "3a", 0, 0, 0.5057], ["Sn", "3a", 0, 0, 0.8716]], "relaxed_in": "r²SCAN", "starting_structure": "a calculated one from the Alexandria database"}, "values": {"plasma_frequency_eV": 3.1, "rms_fermi_velocity_1e5_m_per_s": 5.11, "resistivity_times_mean_free_path_1e-16_ohm_m2": 28.6, "lowest_plasma_frequency_eV": 3.01, "highest_plasma_frequency_eV": 3.14, "resistivity_times_mean_free_path_along_best_axis_1e-16_ohm_m2": 28.3, "resistivity_times_mean_free_path_along_worst_axis_1e-16_ohm_m2": 29.2}, "ground_state": {"method": "r²SCAN", "program": "dft", "energy_above_hull_meV_per_atom": 112, "magnetic_order": "none"}, "notes_on_the_results": {"notes": ["The plasma frequency is 3.14 eV in the ab plane and 3.01 along c, with a root mean square of 3.10. On their own k-mesh, these sums have 0.29 states per eV and atom at the Fermi level.", "The resistivity times λ is 28.3 × 10⁻¹⁶ Ω m² in the ab plane and 29.2 along c, with a harmonic mean of 28.6."]}, "run_times": {"this_property": ["r²SCAN single point with band energies (12 atoms, 196 k-points, bands at 42 k-points): 61 s on 4 vCPUs (Intel Xeon).", "r²SCAN single point with band energies, 9 runs (12 atoms, 196 k-points): from 23 s (bands at 266 k-points) to 89 s (bands at 320 k-points) on 16 vCPUs, summing to 9.7 min.", "BoltzTraP2, band interpolation and Boltzmann transport, 5 runs (12 atoms, 4 bands): from 3 s (42 irreducible k-points) to 27 s (1,794 irreducible k-points) on 4 vCPUs (AMD EPYC), summing to 51 s.", "Together these used 2.7 vCPU-hours."]}}